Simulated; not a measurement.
{"formula": "CuWO4", "space_group": "P-1", "property": "the gap and the moments in a hybrid functional", "method": {"name": "a hybrid functional, starting from the crystal as relaxed in r²SCAN", "program": "dft", "settings": {"hybrid": "r2SCAN0"}, "run_in": "r²SCAN0", "as_run": ["The DFT code calculated the crystal as relaxed in r²SCAN, with no atom moved and in its magnetic order, in r²SCAN0, which has 25% exact exchange at every range, with the rest of exchange and correlation from r²SCAN."], "in_general": "Bands and any moments are made self-consistent in the hybrid from the ground state's magnetic order, with atoms held and without spin–orbit coupling. The less a crystal screens, the more exact exchange it needs. In our tests against 125 nonmagnetic solids' measured gaps, HSE06 was mostly nearer where PBE0 gave under 5 eV, which averaged 0.5 too wide. PBE0 was nearer above. Beyond 6.5 eV both fell short. The DFT code gives the levels and the moments, and our own scripts find the band edges among them."}, "notes": ["The DFT code calculated the crystal as relaxed in r²SCAN, with no atom moved and in its magnetic order, in r²SCAN0, which has 25% exact exchange at every range, with the rest of exchange and correlation from r²SCAN."], "values": {"band_gap_by_r²SCAN0_in_eV": 4.89}, "structure": {"cell": {"a": 4.72, "b": 4.874, "c": 5.874, "alpha": 87.78, "beta": 82.03, "gamma": 86.96}, "sites": [["Cu", "2i", 0.0065, 0.2476, 0.3447], ["W", "2i", 0.4779, 0.2551, 0.8279], ["O", "2i", 0.2348, 0.9036, 0.3806], ["O", "2i", 0.2491, 0.4297, 0.649], ["O", "2i", 0.2832, 0.9485, 0.911], ["O", "2i", 0.2858, 0.4289, 0.1206]], "relaxed_in": "r²SCAN", "starting_structure": "a measured one from the Crystallography Open Database"}, "notes_on_the_results": {"notes": ["Band gap (r²SCAN0): 4.89 eV, indirect. The least direct gap is 4.96 eV. That is in the zone of the magnetic cell, which is twice as large as the crystal's primitive cell and folds its bands. r²SCAN's own gap is 1.28 eV, and its least direct gap is 1.30 eV.", "Moments in r²SCAN0: Cu 0.81 (0.68 before) μB, with a net moment of 0.00 μB per formula unit."]}, "run_times": {"this_calculation": ["r²SCAN0 single point with band energies (24 atoms, 32 k-points, bands at 5 k-points, spin-polarised): 81 s on 16 vCPUs (AMD EPYC)."]}}